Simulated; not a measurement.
{"formula": "LaAuZnP2", "space_group": "P3m1", "property": "electric field gradients and quadrupole couplings", "method": {"name": "r²SCAN", "program": "dft", "known_error": "These runs use's own PAW data, which differ from the ground state's."}, "notes": ["The gradients are for atoms at rest. Vzz is the tensor's principal value of largest size. A coupling is the size of eQVzz/h, for the isotope's tabulated quadrupole moment Q (Stone, IAEA, INDC(NDS)-0833, 2021). A site's number counts its element's sites in the structure's order.", "Spin–orbit coupling is left out, which can move the gradients at and beside Au. In our tests it moved some heavy elements' by next to nothing, and Bi's in Bi₂Se₃ by over half.", "The remaining notes are on the crystal's structure and ground state.", "The ground state's two gaps alone don't show whether spin–orbit coupling has inverted the bands."], "caution": "The crystal's structure or ground state is in some doubt; see the notes after the results.", "values": {"sites": {"La": {"Vzz_1e21_V_per_m2": 1.46, "asymmetry": 0.0, "isotope": "139La", "quadrupole_coupling_size_MHz": 7.25, "highest_NQR_line_MHz": 1.55}, "Au": {"Vzz_1e21_V_per_m2": 20.4, "asymmetry": 0.0, "Vzz_axis": "along c (towards a neighbouring P)", "isotope": "197Au", "quadrupole_coupling_size_MHz": 270, "highest_NQR_line_MHz": 135}, "Zn": {"Vzz_1e21_V_per_m2": -0.87, "asymmetry": 0.0, "isotope": "67Zn", "quadrupole_coupling_size_MHz": 2.57, "highest_NQR_line_MHz": 0.77}, "P1": {"Vzz_1e21_V_per_m2": -0.51, "asymmetry": 0.0}, "P2": {"Vzz_1e21_V_per_m2": -2.13, "asymmetry": 0.0}}}, "structure": {"cell": {"a": 4.189, "c": 6.857}, "sites": [["La", "1a", 0, 0, 0], ["Au", "1b", "1/3", "2/3", 0.3318], ["Zn", "1c", "2/3", "1/3", 0.6159], ["P", "1b", "1/3", "2/3", 0.7302], ["P", "1c", "2/3", "1/3", 0.2534]], "relaxed_in": "r²SCAN", "starting_structure": "a calculated one, made by putting other elements into a structure from the Materials Project or the Crystallography Open Database and relaxing it with the learned potential PET-OMat"}, "ground_state": {"method": "r²SCAN", "program": "dft", "energy_above_hull_meV_per_atom": 36, "magnetic_order": "none"}, "notes_on_the_results": {"notes": ["By Löwdin's projections in the DFT code, Au's d orbitals hold 9.63 electrons, and dxy + dx²−y² − (dxz + dyz)/2 − dz² is −0.01, with z along the axis of Vzz. These counts move charge from anions to cations, so they compare only between sites with like neighbours, and to about 0.03 electron. A positive imbalance makes Vzz more positive, but uneven p orbitals, which aren't counted, often outweigh it.", "The gradient at Au is less sure than the known error says. Those of linear gold(I) were 11 to 38% too small, and those of square-planar gold(III) up to 1.9 mm/s off, most of all where the measured one is near zero.", "The remaining notes are on the crystal's structure and ground state.", "In r²SCAN, a gap as narrow as this crystal's is often half the real one, or less."]}, "run_times": {"this_property": ["r²SCAN single point with electric field gradients (5 atoms, 972 k-points): 48 s on 4 vCPUs (Intel Xeon).", "r²SCAN single point (5 atoms, 972 k-points): 15 s on 4 vCPUs (AMD EPYC).", "Together these used 4.2 vCPU-minutes."]}}